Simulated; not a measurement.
{"film": "amorphous In–Ga–Zn oxide (In:Ga:Zn = 4:1:1)", "defect": "one H in an oxygen vacancy", "method": "Plane-wave PAW DFT in VASP 6.6.1, with the potentials In_d, Ga_d_GW, Zn, O and H, at 450 eV, in a periodic amorphous cell of about 72 metal atoms, made self-consistent at the one k-point (¼, ¼, ¼). Each run begins with a rough one in PBEsol, which in a charged cell gives a BRMIX warning, as it starts from neutral atoms. Every run is a single point at a structure that r²SCAN relaxed in our DFT code, in a cell that a learned potential had quenched. A defect's structure is a minimum from a search about one site. It needn't be the lowest there, nor its charge the stable one. The cell has one defect for about 100 O, and a uniform background cancels any charge. Its O are matched to the perfect film's by the least movement, which also names any vacant site, and a distance from the defect is from the nearest of that site and its H. r²SCAN and LAK are meta-GGAs, and HSE06 is a screened hybrid. A shift is a core electron's binding energy, as XPS sees it, less its element's mean in the perfect cell. An initial-state shift has no hole, and is that of the depth of r²SCAN's 1s level, for the metals too. A shift with the hole comes from the cost in total energy of taking an electron from one atom's O 1s, In 3d, Ga 2p or Zn 2p shell and out of the cell, while the valence electrons relax, without spin, and the atoms and the other core electrons are held. That cost less the 1s level's depth is set against its mean over eight O, or two atoms of that metal, drawn at random from the perfect cell, and the difference is added to the initial-state shift. A defect's cell is aligned with the perfect one on the levels of the half of the atoms that lie furthest from the defect. The atoms described are any hydroxyl's O, the nearest metal to any H on metal and, where electrons are trapped, the nearby metal or pair of metals whose spheres gain most s electrons in r²SCAN. Beside an H, those must also match the metals that hold the electrons in our DFT code. If that leaves no O or no metal, the most changed one is added, which is that within 4 Å whose 1s level the defect moves most, up or down. In, Ga and Zn count as bonded to O within 2.65, 2.35 and 2.5 Å, and to H within 2.45, 2.2 and 2.25, and H to O within 1.3.", "film's_making": "The film is modelled by 7 cubic, periodic and stoichiometric cells of 174 atoms, with no surface and no hydrogen of their own. A learned potential cooled each from a melt, at 10 K/ps from 1,900 to 700 K, at no pressure. 1 more of this film's cells was dropped for beginning to crystallise. r²SCAN relaxed the cells to zero pressure, though a cube keeps a shear stress of about 1 GPa, and aged them: it put a vacancy (neutral, and +2) or a proton at each O, or a hydride beside each metal atom, relaxed, undid that and relaxed again, and kept any form that was over 0.04 eV lower with no O–O or metal–metal bond. A wider search can still find lower ones. A sputtered or ALD film isn't made so, and its structure may differ.", "known_errors": "An initial-state shift can have the wrong sign beside a defect: in our first 450 or so defects, r²SCAN's hole added 0.4 to 1.0 eV at a hydroxyl, and took 0.3 to 1.0 eV from a metal with trapped electrons, 0.2 ± 0.1 from a hydride's metal and 0.1 ± 0.2 from an O beside a vacancy. Beside a charged defect that was alone, with no free carriers, the shifts would be roughly 0.2 eV higher for each positive charge and lower for each negative one, which can be 100% of them, and that isn't added. The few drawn atoms leave the zero of the shifts with a hole unsure by about 0.04 eV, or 8% of a shift of 0.5 eV. In five defects' cells, a cutoff of 600 eV or four k-points moved r²SCAN's shifts by at most 0.01 eV, or 2% of their mean size. Between gases, such shifts were within about 5% of those of PySCF with all electrons, though each metal had only two or three gases. No larger cell was tried, and no second code has repeated a film.", "lab_check": "Against hydroxyls' measured O 1s shifts in eight crystalline hydroxides and oxyhydroxides, r²SCAN's were 14% (0.16 eV) off on average, mostly too small, which passes our bar of 25%. LAK's and HSE06's were 12% off. In amorphous InGaZnO₄, ZnGa₂O₄ and ZnAl₂O₄, seven separations of O 1s from a metal's line, less the same in that metal's own oxide, were 92% (0.23 eV) off in r²SCAN, which misses that bar, though the sources themselves scatter by 0.1 to 0.3 eV. The shifts of metal–metal bonds in GaSe and InSe had the right sign and were 33% too small, but are too few for a test. No shift at a vacancy or a hydride was checked.", "series": "XPS shifts: single H atoms in oxygen vacancies in amorphous In–Ga–Zn oxide (In:Ga:Zn = 4:1:1)", "cell": {"name": "cell 6, site 86", "atoms_with_no_defect": "In48 Ga12 Zn12 O102", "side_Å": 13.17, "film's_density_g/cm³": 6.37}, "charge": "+1", "hydrogen_is": "H on metal", "metals_about_the_vacant_site_in_the_perfect_film": "In3Zn", "atoms_within_4_Å_of_the_defect_or_described_below,_by_their_numbers_in_this_cell,_xyz_in_Å": "the vacant site: 0.25 -0.35 -0.20; H 173: 0.00 0.00 0.00; In 46: 0.38 1.27 1.40; In 13: -0.33 1.10 -1.68; Zn 62: -0.33 -2.65 -1.01; In 39: 2.56 -0.98 -1.16; O 73: 0.62 2.65 -0.21; O 161: 1.77 0.79 -2.22; O 162: 1.08 -2.19 -2.18; O 164: 3.00 0.05 0.58; O 124: -2.45 0.95 -1.21; O 101: -2.19 -1.38 1.44; O 114: 1.33 -0.08 2.70; O 144: -1.67 1.90 1.79; O 159: -0.77 -0.27 -3.15; In 43: -3.05 0.56 0.90; Ga 53: 2.53 -1.29 1.93; O 110: 2.57 -2.55 0.52; O 128: -2.20 -2.29 -1.39; O 151: -0.29 -4.04 0.22; Zn 66: 0.65 -1.15 -3.94; In 26: 2.31 2.72 -1.52; Ga 56: -3.21 -2.24 0.16", "atoms": [{"line": "O 1s of atom 162", "is": "the most changed O within 4 Å", "neighbours_(and_how_many_O_each_metal_has)": "Zn at 1.89 Å (3 O), Ga at 1.94 Å (5 O), Zn at 2.09 Å (4 O), In at 2.17 Å (6 O)", "from_the_defect_Å": 2.84, "in_the_perfect_film": "Ga at 1.90 Å (5 O), Zn at 2.05 Å (4 O), Zn at 2.06 Å (4 O), In at 2.16 Å (7 O)", "moved_from_there_Å": 0.04, "initial-state_shift_in_r²SCAN_eV": 0.5, "of_which_the_change_from_the_perfect_film_eV": 0.58, "shift_with_the_hole_eV": {"r²SCAN": 0.57, "LAK": 0.56, "HSE06": 0.58}}, {"line": "In 3d of atom 46", "is": "the nearest metal to an H on metal", "neighbours": "O at 2.10, 2.13, 2.14 and 2.18 Å; H at 1.92 Å; nearest metal In at 3.16 Å", "from_the_defect_Å": 1.92, "in_the_perfect_film": "O at 2.10, 2.15, 2.16, 2.18 and 2.22 Å; nearest metal In at 3.18 Å", "moved_from_there_Å": 0.15, "initial-state_shift_in_r²SCAN_eV": 0.47, "of_which_the_change_from_the_perfect_film_eV": 0.22, "shift_with_the_hole_eV": {"r²SCAN": 0.35, "LAK": 0.33, "HSE06": 0.36}}], "other_atoms_within_4_Å": {"columns": "the atom (and its neighbours), its distance from the defect in Å, its initial-state shift in r²SCAN, and the change in that from the perfect film, in eV", "rows": ["In 13 (5 O and 1 H, was 6 O) 2.04 -0.01 0.44", "Zn 62 (3 O, was 4 O) 2.52 0.60 0.92", "In 39 (6 O, was 7 O) 2.58 0.28 0.24", "O 73 (In3Zn) 2.73 0.41 0.06", "O 161 (In4) 2.77 0.04 0.20", "O 164 (In2Ga) 2.88 -0.39 0.17", "O 124 (In4) 2.90 0.01 0.02", "O 101 (In2Ga) 2.96 0.09 0.01", "O 114 (In2Ga) 3.01 -0.16 0.08", "O 144 (In3Ga) 3.10 0.44 0.02", "O 159 (In2Zn) 3.12 -0.56 0.21", "In 43 (6 O) 3.23 0.17 -0.05", "Ga 53 (5 O) 3.26 -0.23 0.05", "O 110 (In3Ga) 3.29 -0.22 0.12", "O 128 (InGaZn) 3.35 0.53 0.24", "O 151 (InZn2) 3.76 -0.46 0.28", "Zn 66 (4 O) 3.85 0.23 0.24", "In 26 (5 O) 3.88 0.10 0.03", "Ga 56 (4 O) 3.92 -0.04 0.06"]}, "initial-state_shifts_in_r²SCAN_of_the_cell's_101_O": {"mean_change_from_the_perfect_film_of_the_12_within_4_Å_eV": 0.17, "greatest_eV": {"here": 0.69, "at_the_same_sites_in_the_perfect_film": 0.69}, "number_over_+0.8_eV": {"here": 0, "at_the_same_sites_in_the_perfect_film": 0}}, "rough_addition_to_the_shifts_beside_the_defect_if_it_were_alone,_with_no_background_or_free_carriers,_as_a_point_charge_in_the_film's_calculated_static_permittivity_eV": 0.18, "mean_seconds_for_one_hole_on_16_vCPUs,_with_the_last_two_starting_from_r²SCAN's_orbitals": {"the start in PBEsol": 318, "r²SCAN": 530, "LAK": 626, "HSE06": 2904}, "run_times": ["r²SCAN ground state, with core levels and field gradients, in VASP, 2 runs (174 atoms): 996 to 1,128 s each on 16 vCPUs (AMD EPYC).", "single points with a core hole in r²SCAN, then LAK, then HSE06, in VASP, 2 runs (174 atoms): 3,732 to 5,029 s each on 16 vCPUs (AMD EPYC, Intel Xeon).", "LAK ground state, with core levels and field gradients, in VASP (174 atoms): 512 s on 16 vCPUs (AMD EPYC).", "HSE06 ground state, with core levels and field gradients, in VASP (174 atoms): 3,026 s on 16 vCPUs (Intel Xeon)."]}